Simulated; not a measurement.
{"formula": "Zr3CuGa3", "space_group": "C2/m", "property": "electric field gradients and quadrupole couplings", "method": {"name": "r²SCAN", "program": "dft", "known_error": "In our tests on 74 crystals, none a known magnet or with a U, 83 quadrupole couplings lay typically 10% from the measured ones, but small ones can be far off, and in four salts with nearly degenerate d orbitals Fe's Mössbauer splittings were mostly 1.6 to 3 times too large."}, "notes": ["The gradients are for atoms at rest. Vzz is the tensor's principal value of largest size. A coupling is the size of eQVzz/h, for the isotope's tabulated quadrupole moment Q (Stone, IAEA, INDC(NDS)-0833, 2021). A site's number counts its element's sites in the structure's order.", "The gradients are those of the magnetic state, whose order, uneven filling of the orbitals or slight distortion can give a site a gradient or an asymmetry that the structure's symmetry forbids. Where it makes a site's atoms differ, the largest is given. An NQR line leaves out the hyperfine field of that order, which would split it."], "caution": "Some of these results are doubtful; see the notes after them.", "structure": {"cell": {"a": 10.107, "b": 4.01, "c": 13.218, "beta": 109.65}, "sites": [["Zr", "4i", 0.0258, 0, 0.3772], ["Zr", "4i", 0.1055, 0, 0.9215], ["Zr", "4i", 0.2407, 0, 0.2248], ["Cu", "4i", 0.2613, 0, 0.6068], ["Ga", "4i", 0.3659, 0, 0.4548], ["Ga", "4i", 0.3838, 0, 0.9255], ["Ga", "4i", 0.4731, 0, 0.7683]], "relaxed_in": "r²SCAN", "starting_structure": "a calculated one from the Alexandria database"}, "values": {"sites": {"Zr1": {"Vzz_1e21_V_per_m2": -3.93, "asymmetry": 0.82, "isotope": "91Zr", "quadrupole_coupling_size_MHz": 16.7, "highest_NQR_line_MHz": 4.56}, "Zr2": {"Vzz_1e21_V_per_m2": 3.66, "asymmetry": 0.34, "isotope": "91Zr", "quadrupole_coupling_size_MHz": 15.6, "highest_NQR_line_MHz": 4.57}, "Zr3": {"Vzz_1e21_V_per_m2": 4.45, "asymmetry": 0.46, "isotope": "91Zr", "quadrupole_coupling_size_MHz": 18.9, "highest_NQR_line_MHz": 5.47}, "Cu": {"Vzz_1e21_V_per_m2": 2.43, "asymmetry": 0.05, "Vzz_axis": "along c", "isotope": "63Cu", "quadrupole_coupling_size_MHz": 12.9, "highest_NQR_line_MHz": 6.48}, "Ga1": {"Vzz_1e21_V_per_m2": 5.89, "asymmetry": 0.22, "isotope": "69Ga", "quadrupole_coupling_size_MHz": 24.4, "highest_NQR_line_MHz": 12.3}, "Ga2": {"Vzz_1e21_V_per_m2": 2.36, "asymmetry": 0.88, "isotope": "69Ga", "quadrupole_coupling_size_MHz": 9.74, "highest_NQR_line_MHz": 5.46}, "Ga3": {"Vzz_1e21_V_per_m2": 3.67, "asymmetry": 0.48, "isotope": "69Ga", "quadrupole_coupling_size_MHz": 15.2, "highest_NQR_line_MHz": 7.88}}}, "ground_state": {"method": "r²SCAN", "program": "dft", "energy_above_hull_meV_per_atom": 13, "magnetic_order": "ferromagnetic", "kind_of_order_is_decided_in_this_method": false}, "notes_on_the_results": {"notes": ["By Löwdin's projections, Cu's d orbitals hold 9.64 electrons, and dxy + dx²−y² − (dxz + dyz)/2 − dz² is −0.02, with z along the axis of Vzz. These counts move charge from anions to cations, so they compare only between sites with like neighbours, and to about 0.03 electron. A positive imbalance makes Vzz more positive, but uneven p orbitals, which aren't counted, often outweigh it.", "At Zr1, Zr2, Zr3, Ga1, Ga2 and Ga3, a coarser mesh of k-points may change the gradient by up to a quarter, or by 0.04 × 10²¹ V/m² where it is small.", "Where the asymmetry is near 1, Vzz's sign and axis say little.", "The remaining notes are on the crystal's structure and ground state.", "The magnetic order is undecided, since the lowest states are too close to rank with confidence. DFT often gives a metal weak moments that the real one lacks, so this one's may not be real."]}, "run_times": {"this_property": ["r²SCAN single point with electric field gradients, 2 runs (14 atoms, spin-polarised): 73 s (400 k-points) and 1.8 min (800 k-points) on 16 vCPUs (AMD EPYC).", "r²SCAN single point (14 atoms, 441 k-points, spin-polarised): 89 s on 16 vCPUs (AMD EPYC).", "Together these used 73 vCPU-minutes."]}}